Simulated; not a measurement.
{"material": "amorphous SiO₂/largely crystalline HfO₂ with an oxide layer of 50% Gd and 50% La", "family": "dipole layers between amorphous silica and largely crystalline hafnia", "design": {"dopant": "La", "codopant": "Gd", "share": 50}, "added_cations_1e14_per_cm2": {"Gd": 3.63, "La": 3.63}, "method": "Learned potentials made this structure. NEP89 quenched the two films, and PET-MAD relaxed them, and then, with every mass set to 25 u, melted the middle of the stack at 5000 K, held it at 3200 K for 4.5 ps, cooled it to 1400 K in 9 ps and then to 100 K, and relaxed it. r²SCAN in VASP at 420 eV (PAW, Γ point, dipole correction) then relaxed it for up to 12 steps, towards 0.12 eV/Å. Atoms tagged 0 stayed where the potentials put them, and those tagged 2 moved as one body. A threshold shift is the vacuum step of a blank, which is the same stack with a layer of HfO₂, less this stack's. The learned potential is poor for open 4f shells, so it melted Y in place of Gd, and only the DFT relaxation tells the two apart. There Gd is trivalent, with its 4f electrons held in the core, so their levels are left out of the gap. Our DFT code has no PAW file of Eu, Gd or Yb with 4f in the core, so VASP calculated these cells. The undoped ones are our DFT code's.", "check_against_measurements": "This method missed its check: for six elements, differences between mean shifts were 0.32 V off, where 0.25 was allowed and predicting no change gives 0.44. That supports a large change's direction, and not its size. The other quantities are unchecked. Measured with Gd alone, in other stacks: about −0.35 V from a cap of unknown dose, though +0.11 V without the gate's silicon overlayer (Caraveo-Frescas et al., Applied Physics Letters, 2012).", "limits": "There is no silicon channel, gate metal or fixed charge, and the layer was put at the interface by hand. The potentials have no explicit long-range electrostatics. PET-MAD's energies favour large dipoles more than r²SCAN's do, so it probably exaggerates differences between layers. The slab's free faces can set its gap. The melt's height is fixed by an assumed volume for each oxide, which the added thickness mostly repeats.", "note": "This is one small glass. Its step scatters from glass to glass by 0.6 to 1.2 V, depending on the layer, so only the mean of many is a prediction. A state's shares are of its weight inside VASP's PAW spheres, and another division would give other shares.", "zero_of_the_shifts": "The blank only adds HfO₂ to HfO₂, which should shift nothing, yet its vacuum step lies 0.26 ± 0.05 V from that of the stack with no layer, for an unknown cause. So the zero of these shifts is unsure by about that much, and those from the blank were mostly more negative than the measured ones.", "threshold_shift_of_all_cells_V": {"mean": -0.617, "standard_error": 0.077, "cells": 128, "mean_from_the_stack_with_no_layer": -0.352}, "r2SCAN": {"vacuum_step_hafnia_less_silica_eV": -1.106, "slab_gap_eV": 4.312, "highest_filled_state_shares": {"Si": 0.0, "O": 0.96, "Hf": 0.01, "Gd": 0.01, "La": 0.01}, "lowest_empty_state_shares": {"Si": 0.0, "O": 0.15, "Hf": 0.84, "Gd": 0.0, "La": 0.0}, "threshold_shift_V": -0.367, "largest_force_left_eV_per_angstrom": 0.261, "dopants": {"Gd": {"effective_coordination_number": 5.78, "oxygen_bond_angstrom": 2.299, "share_of_its_oxygens_on_Si": 0.36, "share_of_its_oxygens_on_Hf": 0.68}, "La": {"effective_coordination_number": 4.27, "oxygen_bond_angstrom": 2.367, "share_of_its_oxygens_on_Si": 0.35, "share_of_its_oxygens_on_Hf": 0.65}}, "Si_O_Si_bridges": 42, "oxygens_on_one_Si": 12, "O_O_bonds": 0}, "structure_from_the_learned_potentials": {"cell_angstrom": [10.5, 10.5, 29.0], "elements": "Si Si O O O O O Si O O Si O O O Si O O O Si O O Si Si O O O O Si O O O O Si O Si O Si O Si O O O O O Si O Si Si Si O O Si Si O O O O O O Si O O O O O Si O Si Si O Si O O O O Hf O Hf Hf Hf O O O O O O Hf Hf Hf O O O Hf Hf Hf O O O O O Hf O O O O Hf Hf O O Hf O Hf O O O Hf Hf O O O Hf Hf O O Hf O Hf Hf O Hf O Hf O O O O O O O O O O O O O O Gd La O Gd Gd O O O La O O O O Gd La O O La", "tags": "00011101010000001100100100011011000111101101111110000000010110110001011022212212211211211212211211212222111122221212121212111122212211111111222211111111111111111111", "positions_angstrom": [[7.484, 8.54, 5.987], [7.099, 0.85, 5.976], [1.597, 6.34, 5.645], [5.345, 10.478, 11.56], [5.393, 4.71, 12.002], [10.43, 10.197, 11.404], [4.735, 9.194, 8.654], [2.771, 7.14, 10.804], [6.748, 2.186, 5.11], [10.114, 2.85, 11.412], [2.865, 2.581, 6.112], [6.34, 3.605, 7.22], [8.898, 7.745, 6.034], [1.711, 3.65, 5.676], [1.023, 4.974, 6.287], [5.766, 0.5, 6.876], [2.845, 4.298, 12.534], [6.882, 6.864, 11.5], [5.43, 6.338, 5.751], [4.28, 2.982, 5.472], [7.195, 1.946, 11.462], [6.027, 9.98, 8.126], [9.657, 0.68, 7.806], [7.96, 10.071, 11.164], [5.428, 6.012, 7.366], [2.886, 7.628, 7.602], [1.308, 4.886, 7.889], [4.128, 3.724, 11.745], [1.58, 6.169, 10.124], [9.919, 5.189, 6.095], [6.556, 0.464, 9.264], [8.478, 8.25, 13.202], [6.574, 5.019, 8.003], [10.076, 2.051, 8.6], [5.82, 3.424, 5.679], [1.587, 2.986, 9.848], [6.693, 0.58, 10.862], [4.365, 2.23, 12.38], [8.434, 7.182, 11.982], [6.456, 7.503, 5.321], [3.38, 1.111, 10.14], [10.051, 4.646, 9.633], [7.07, 8.876, 7.536], [2.149, 7.187, 12.285], [5.762, 5.864, 10.911], [6.357, 5.102, 9.592], [6.939, 2.502, 17.303], [3.932, 0.795, 11.671], [9.329, 9.492, 10.45], [3.097, 2.569, 7.712], [2.08, 8.963, 5.516], [1.762, 10.338, 6.346], [2.645, 7.499, 5.997], [8.332, 1.097, 6.996], [2.472, 10.2, 7.79], [7.482, 9.965, 5.176], [10.321, 6.966, 8.046], [2.617, 8.57, 10.016], [4.007, 6.961, 5.308], [0.526, 5.776, 8.956], [3.03, 0.023, 12.734], [2.395, 1.121, 5.592], [9.457, 9.994, 8.909], [4.008, 3.585, 10.107], [0.201, 0.15, 6.676], [9.241, 6.435, 6.924], [7.943, 5.784, 7.616], [10.48, 3.044, 9.848], [3.154, 8.936, 8.524], [9.22, 7.894, 10.662], [3.033, 2.523, 9.348], [5.884, 4.93, 5.023], [5.568, 4.187, 21.96], [5.571, 7.688, 21.954], [8.096, 0.694, 22.154], [8.678, 9.411, 14.87], [8.093, 7.692, 22.151], [4.312, 0.687, 23.538], [5.484, 4.306, 19.819], [9.562, 4.19, 23.549], [2.842, 7.684, 22.144], [3.956, 1.132, 18.673], [4.164, 5.977, 20.125], [0.321, 0.7, 21.956], [5.744, 2.358, 16.193], [1.648, 2.413, 20.307], [4.313, 4.185, 23.543], [0.381, 6.362, 15.935], [0.261, 0.726, 19.868], [5.602, 2.439, 23.917], [9.123, 7.604, 18.448], [0.318, 4.188, 21.966], [9.562, 7.691, 23.538], [5.224, 7.793, 16.433], [0.108, 3.985, 19.91], [3.162, 2.433, 23.972], [9.531, 9.685, 19.755], [9.622, 2.32, 19.472], [0.354, 9.442, 23.9], [1.368, 7.658, 18.269], [1.73, 9.438, 22.433], [0.32, 7.686, 21.956], [2.846, 0.69, 22.147], [3.163, 9.435, 23.958], [7.591, 0.452, 14.102], [5.524, 0.614, 19.817], [2.627, 5.913, 18.654], [2.239, 5.906, 16.598], [8.412, 5.946, 23.971], [9.565, 0.691, 23.541], [5.573, 0.698, 21.958], [1.726, 2.438, 22.446], [4.101, 9.454, 16.23], [5.601, 9.438, 23.905], [1.275, 0.792, 18.092], [6.978, 5.94, 22.443], [8.091, 5.884, 18.285], [8.093, 4.191, 22.163], [1.379, 5.991, 20.303], [3.163, 5.94, 23.969], [5.325, 7.631, 19.811], [6.98, 9.442, 22.441], [6.756, 9.428, 20.211], [6.729, 5.906, 20.198], [2.61, 2.54, 18.193], [6.191, 2.478, 20.377], [4.311, 7.685, 23.533], [1.726, 5.935, 22.445], [8.415, 9.441, 23.969], [0.117, 7.846, 19.8], [0.352, 5.942, 23.917], [6.978, 2.441, 22.448], [1.501, 9.436, 20.276], [0.905, 5.174, 14.438], [3.914, 4.093, 18.5], [6.544, 7.431, 18.069], [4.012, 7.456, 18.103], [6.85, 8.985, 15.834], [9.257, 10.189, 16.672], [2.36, 2.639, 16.252], [8.414, 2.44, 23.977], [5.602, 5.939, 23.91], [0.354, 2.437, 23.92], [2.842, 4.186, 22.16], [4.807, 6.276, 15.352], [9.292, 5.889, 12.328], [7.962, 9.439, 18.22], [1.196, 9.225, 13.168], [8.391, 2.541, 16.626], [2.829, 9.492, 18.253], [0.73, 5.087, 12.277], [6.794, 1.047, 18.205], [6.795, 3.974, 18.176], [4.309, 6.624, 10.621], [3.294, 4.568, 15.069], [9.299, 5.425, 19.737], [1.285, 4.2, 18.344], [9.247, 5.565, 16.706], [0.034, 8.111, 15.076], [9.009, 1.247, 12.473], [10.355, 1.649, 16.251], [4.303, 9.373, 19.833], [10.222, 0.338, 14.188], [5.488, 0.511, 14.94]]}, "structure_after_r2SCAN": {"cell_angstrom": [10.5, 10.5, 29.0], "elements": "Si Si O O O O O Si O O Si O O O Si O O O Si O O Si Si O O O O Si O O O O Si O Si O Si O Si O O O O O Si O Si Si Si O O Si Si O O O O O O Si O O O O O Si O Si Si O Si O O O O Hf O Hf Hf Hf O O O O O O Hf Hf Hf O O O Hf Hf Hf O O O O O Hf O O O O Hf Hf O O Hf O Hf O O O Hf Hf O O O Hf Hf O O Hf O Hf Hf O Hf O Hf O O O O O O O O O O O O O O Gd La O Gd Gd O O O La O O O O Gd La O O La", "tags": "00011101010000001100100100011011000111101101111110000000010110110001011022212212211211211212211211212222111122221212121212111122212211111111222211111111111111111111", "positions_angstrom": [[7.484, 8.54, 5.987], [7.099, 0.85, 5.976], [1.597, 6.34, 5.645], [5.339, 10.464, 11.529], [5.427, 4.684, 11.981], [10.424, 10.168, 11.359], [4.735, 9.194, 8.654], [2.774, 7.124, 10.799], [6.748, 2.186, 5.11], [10.134, 2.85, 11.389], [2.865, 2.581, 6.112], [6.34, 3.605, 7.22], [8.898, 7.745, 6.034], [1.711, 3.65, 5.676], [1.023, 4.974, 6.287], [5.766, 0.5, 6.876], [2.881, 4.284, 12.494], [6.861, 6.884, 11.459], [5.43, 6.338, 5.751], [4.28, 2.982, 5.472], [7.165, 1.959, 11.421], [6.027, 9.98, 8.126], [9.657, 0.68, 7.806], [7.947, 10.074, 11.102], [5.428, 6.012, 7.366], [2.886, 7.628, 7.602], [1.308, 4.886, 7.889], [4.16, 3.709, 11.71], [1.583, 6.169, 10.113], [9.919, 5.189, 6.095], [6.535, 0.494, 9.24], [8.515, 8.24, 13.093], [6.574, 5.019, 8.003], [10.076, 2.051, 8.6], [5.82, 3.424, 5.679], [1.597, 3.01, 9.84], [6.681, 0.584, 10.834], [4.375, 2.21, 12.347], [8.428, 7.163, 11.895], [6.456, 7.503, 5.321], [3.354, 1.099, 10.123], [10.05, 4.644, 9.613], [7.07, 8.876, 7.536], [2.166, 7.188, 12.282], [5.762, 5.855, 10.897], [6.362, 5.088, 9.586], [6.78, 2.48, 17.027], [3.923, 0.78, 11.64], [9.317, 9.475, 10.411], [3.097, 2.569, 7.712], [2.08, 8.963, 5.516], [1.762, 10.338, 6.346], [2.645, 7.499, 5.997], [8.332, 1.097, 6.996], [2.472, 10.2, 7.79], [7.482, 9.965, 5.176], [10.321, 6.966, 8.046], [2.623, 8.561, 10.014], [4.007, 6.961, 5.308], [0.527, 5.781, 8.953], [3.053, 0.016, 12.732], [2.395, 1.121, 5.592], [9.454, 9.982, 8.877], [4.038, 3.566, 10.078], [0.201, 0.15, 6.676], [9.241, 6.435, 6.924], [7.943, 5.784, 7.616], [10.49, 3.05, 9.825], [3.154, 8.936, 8.524], [9.184, 7.877, 10.569], [3.036, 2.523, 9.337], [5.884, 4.93, 5.023], [5.456, 4.107, 21.7], [5.458, 7.608, 21.693], [7.984, 0.614, 21.894], [8.66, 9.359, 14.783], [7.981, 7.612, 21.891], [4.2, 0.607, 23.277], [5.386, 4.23, 19.588], [9.449, 4.11, 23.289], [2.73, 7.604, 21.884], [3.853, 1.071, 18.495], [4.063, 5.903, 19.89], [0.209, 0.62, 21.696], [5.553, 2.394, 15.939], [1.545, 2.332, 20.067], [4.201, 4.105, 23.283], [0.352, 6.282, 15.823], [0.18, 0.637, 19.619], [5.49, 2.359, 23.657], [8.998, 7.477, 18.344], [0.205, 4.107, 21.706], [9.45, 7.61, 23.278], [5.182, 7.714, 16.24], [0.024, 3.89, 19.655], [3.05, 2.353, 23.712], [9.467, 9.607, 19.522], [9.575, 2.216, 19.143], [0.241, 9.362, 23.64], [1.235, 7.53, 17.989], [1.618, 9.358, 22.173], [0.207, 7.606, 21.696], [2.734, 0.61, 21.887], [3.051, 9.355, 23.698], [7.55, 0.351, 14.003], [5.441, 0.549, 19.572], [2.552, 5.824, 18.428], [2.254, 5.828, 16.392], [8.3, 5.865, 23.711], [9.453, 0.611, 23.281], [5.46, 0.617, 21.698], [1.614, 2.357, 22.186], [4.082, 9.39, 16.0], [5.489, 9.358, 23.645], [1.199, 0.731, 17.855], [6.866, 5.86, 22.182], [7.978, 5.778, 18.055], [7.981, 4.111, 21.903], [1.257, 5.909, 20.052], [3.051, 5.86, 23.709], [5.223, 7.542, 19.577], [6.868, 9.362, 22.181], [6.662, 9.373, 19.992], [6.615, 5.824, 19.976], [2.519, 2.456, 17.989], [6.115, 2.405, 20.128], [4.198, 7.605, 23.272], [1.613, 5.855, 22.185], [8.302, 9.361, 23.709], [0.048, 7.783, 19.568], [0.24, 5.862, 23.657], [6.866, 2.361, 22.188], [1.425, 9.353, 20.024], [0.805, 5.034, 14.372], [3.812, 4.008, 18.292], [6.448, 7.317, 17.867], [3.923, 7.379, 17.871], [6.861, 8.849, 15.702], [9.197, 10.188, 16.548], [2.304, 2.552, 16.06], [8.302, 2.36, 23.716], [5.489, 5.859, 23.649], [0.242, 2.357, 23.66], [2.73, 4.106, 21.9], [4.903, 6.179, 15.171], [9.267, 5.86, 12.219], [7.845, 9.33, 18.016], [1.188, 9.199, 13.127], [8.217, 2.542, 16.326], [2.746, 9.433, 18.0], [0.696, 4.976, 12.228], [6.629, 1.014, 17.908], [6.652, 3.928, 17.932], [4.302, 6.593, 10.608], [3.36, 4.455, 14.969], [9.127, 5.189, 19.474], [1.195, 4.13, 18.092], [9.169, 5.525, 16.513], [0.037, 8.038, 14.974], [8.998, 1.242, 12.45], [10.245, 1.69, 16.116], [4.248, 9.289, 19.567], [10.208, 0.294, 14.13], [5.413, 0.459, 14.736]]}, "run_times": ["melt and quench of 2 cells with the learned potential PET-MAD, 64 runs (164 atoms): 2,233 to 5,214 s each on 4 vCPUs (AMD EPYC, Intel Xeon).", "r²SCAN relaxation in VASP, 128 runs (164 atoms): 1,324 to 6,794 s each on 16 vCPUs (AMD EPYC, Intel Xeon).", "HSE06 single point in VASP, 4 runs (164 atoms): 1,535 to 2,508 s each on 16 vCPUs (AMD EPYC)."]}